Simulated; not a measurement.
{"formula": "La2ZrS5", "space_group": "Pnma", "property": "elastic stiffness", "method": {"name": "r²SCAN, from the stresses under strains of about 1% with the atoms relaxed, at 0 K", "program": "dft", "known_error": "In our tests of r²SCAN on semiconductors and insulators without moments, the bulk modulus was typically 6% from the measured one (167 crystals), and the shear modulus 4%, mostly too high (57)."}, "notes": ["The constants are the independent ones, in Voigt's notation, with x along a and y in the plane of a and b.", "The first three moduli are a polycrystal's, as Hill's means of Reuss's and Voigt's bounds, and they give the sound speeds and the Debye temperature. The hydrostatic bulk modulus is a single crystal's, in the limit of zero pressure. The minimum conductivity is Cahill's estimate of what vibrations alone would carry in the same solid fully disordered, at high temperature, and isn't the crystal's.", "An elastically stable crystal can still have unstable vibrations.", "The remaining notes are on the crystal's structure and ground state.", "The gap in r²SCAN is typically 20 to 30% too narrow, by our tests."], "values": {"bulk_modulus_GPa": 79.1, "shear_modulus_GPa": 39.6, "young_modulus_GPa": 102, "poisson_ratio": 0.29, "elastically_stable": true, "elastic_constants_GPa": {"C11": 103, "C12": 71.6, "C13": 37.2, "C22": 161, "C23": 69.8, "C33": 127, "C44": 55.4, "C55": 29.9, "C66": 51.3}, "density_g_per_cm3": 4.95, "hydrostatic_bulk_modulus_GPa": 75.1, "bulk_modulus_bounds_GPa": [75.1, 83.2], "shear_modulus_bounds_GPa": [37.8, 41.5], "universal_anisotropy_index": 0.6, "bulk_over_shear_modulus": 2.0, "young_moduli_along_x_y_z_GPa": [71.0, 94.2, 96.5], "linear_compressibilities_along_x_y_z_per_TPa": [7.31, 0.63, 5.37], "longitudinal_sound_speed_km_per_s": 5.16, "transverse_sound_speed_km_per_s": 2.83, "mean_sound_speed_km_per_s": 3.15, "debye_temperature_K": 334, "minimum_lattice_thermal_conductivity_W_per_m_K": 0.76}, "measured": ["Measured: density 5.05 g/cm³.", "Measured: density 5.065 g/cm³ (X-ray)."], "structure": {"cell": {"a": 11.599, "b": 8.224, "c": 7.445}, "sites": [["La", "8d", 0.1724, 0.0013, 0.0529], ["Zr", "4c", 0.0093, 0.25, 0.5729], ["S", "4c", 0.0046, 0.25, 0.9417], ["S", "4c", 0.19, 0.25, 0.3576], ["S", "4c", 0.2932, 0.25, 0.8368], ["S", "8d", 0.0762, 0.5339, 0.6739]], "relaxed_in": "r²SCAN", "starting_structure": "a measured one from the Crystallography Open Database"}, "ground_state": {"method": "r²SCAN", "program": "dft", "energy_above_hull_meV_per_atom": 0, "magnetic_order": "none"}, "run_times": {"this_property": ["r²SCAN relaxation in a fixed cell for the elastic constants, 7 runs (32 atoms, 36 k-points): from 19 s (1 step) to 58 s (5 steps) on 16 vCPUs (AMD EPYC), summing to 5.0 min."]}}